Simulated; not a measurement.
{"material": "amorphous Ge₃₃As₉Te₅₈", "nominal_atomic_percent": {"As": 9.0, "Ge": 33.0, "Te": 58.0}, "how_its_cells_were_made": "A learned potential (a NEP) cooled 6 melts of about 99 atoms (starting temperature 1200 K) at 0.7 K/ps, under 0.3 GPa, and another, PET-MAD, annealed them. VASP, in r²SCAN+rVV10 without spin, then relaxed each glass's atoms and volume at 0 K. The melts were cooled under a load, which was chosen to bring six trial glasses near their measured densities. So fast a quench leaves more disorder than a real glass has, and the composition may really crystallise or unmix.", "cell": "Number 5 of 6. One cell's values scatter about the glass's.", "atoms_in_the_cell": {"As": 8, "Ge": 33, "Te": 57}, "structure": {"method": "A learned potential's quench, last relaxed in r²SCAN+rVV10 by our DFT code.", "cubic_cell_side_angstrom": 14.593, "positions_angstrom": {"As": [[2.77, 6.86, 13.9], [0.18, 1.38, 7.86], [10.75, 12.39, 2.83], [7.33, 14.51, 10.92], [0.51, 3.84, 7.67], [6.29, 14.28, 13.18], [0.39, 0.95, 11.15], [14.0, 4.15, 9.9]], "Ge": [[12.74, 13.73, 1.96], [11.03, 7.71, 2.42], [3.94, 12.17, 2.88], [7.54, 10.97, 12.39], [9.31, 4.5, 1.1], [1.81, 9.15, 11.29], [0.27, 0.92, 13.71], [10.81, 11.2, 14.04], [3.72, 7.21, 10.17], [5.51, 3.63, 10.89], [7.05, 8.98, 8.61], [10.59, 7.02, 13.43], [4.85, 3.45, 0.75], [12.58, 0.61, 10.57], [13.31, 11.67, 10.88], [6.14, 0.97, 5.73], [10.96, 9.65, 5.84], [0.67, 2.22, 2.57], [3.37, 6.11, 5.4], [11.85, 6.13, 7.2], [13.7, 8.5, 14.15], [3.31, 9.13, 7.03], [0.45, 12.46, 8.11], [8.55, 3.81, 13.24], [10.94, 0.58, 12.55], [6.81, 14.28, 3.72], [8.9, 6.3, 5.09], [2.37, 8.95, 0.56], [2.78, 3.33, 8.53], [1.66, 5.51, 2.04], [5.29, 11.54, 6.65], [10.91, 2.55, 0.77], [1.79, 0.21, 3.85]], "Te": [[0.68, 7.97, 2.35], [14.25, 0.34, 5.52], [1.7, 7.13, 7.29], [11.88, 3.71, 6.15], [4.11, 2.36, 4.9], [12.16, 2.92, 13.15], [5.18, 12.04, 12.33], [4.82, 4.25, 7.03], [9.29, 12.76, 11.42], [9.39, 0.32, 3.6], [8.19, 11.38, 7.97], [4.24, 6.02, 1.77], [9.27, 6.25, 7.64], [4.59, 10.02, 1.33], [8.93, 8.86, 4.37], [6.11, 4.82, 13.28], [12.24, 13.26, 8.87], [12.39, 6.03, 0.44], [2.56, 14.04, 14.15], [11.61, 9.21, 12.32], [12.99, 6.53, 9.55], [8.33, 10.5, 0.31], [10.82, 5.0, 3.8], [5.79, 13.9, 7.73], [4.7, 8.08, 12.58], [1.13, 13.06, 10.76], [8.81, 2.06, 11.14], [4.19, 1.12, 12.54], [14.52, 9.98, 9.15], [9.69, 5.51, 11.54], [6.6, 5.67, 3.98], [4.55, 9.82, 9.31], [2.55, 11.45, 6.06], [1.03, 10.6, 13.59], [12.14, 10.16, 1.59], [8.71, 7.34, 0.72], [0.85, 4.3, 4.2], [7.24, 3.3, 2.32], [10.53, 9.88, 8.37], [8.04, 2.5, 6.66], [0.47, 6.96, 12.22], [5.08, 8.26, 5.29], [2.86, 4.19, 10.97], [12.53, 1.7, 2.78], [0.99, 3.57, 0.32], [6.0, 5.88, 9.39], [12.88, 7.93, 5.53], [12.96, 13.55, 13.93], [5.09, 14.51, 1.78], [6.38, 11.74, 4.13], [9.2, 0.62, 0.34], [7.87, 8.72, 11.2], [11.84, 2.8, 9.23], [9.67, 0.25, 6.41], [2.73, 0.73, 8.15], [0.51, 12.8, 2.55], [11.8, 12.06, 5.21]]}}, "density": {"method": "The volume that VASP's r²SCAN+rVV10 gave after the learned potential's quench.", "known_error": "It was about 4% under the measured density in 32 chalcogenide glasses and films.", "g_per_cm3": 5.49}, "thermal_conductivity": {"method": "Calculated by the harmonic theory of Allen and Feldman, in r²SCAN+rVV10 without spin, by our plane-wave PAW DFT code. That relaxed the cell's atoms again at its volume, to 0.003 eV/Å, and found its force constants by perturbation theory, at 300 eV and Γ. They were interpolated to 4×4×4 wavevectors. The long-ranged forces of the Born charges are left out in this cell, where the filled and empty levels at that k-point, which may be a defect's, lie within 0.5 eV, and the levels there are smeared by 0.05 eV. A mode's diffusivity sums its couplings to the others by the heat flux, and we gave that sum's delta function a Gaussian's standard deviation of 0.31 meV, which is four spacings of the lower half of the modes. The modes have Bose–Einstein statistics, and the structure is frozen at every temperature. Anharmonicity, the long free paths of sound waves, any electrons' heat and a film's interfaces are left out.", "known_error": "It usually reads low, and it failed its check on changes. For about 35 chalcogenide glasses and films at room temperature, it gave a median of about 0.75 of the measured value, and 0.6 to 1.15 for eight in ten. Most bulk selenides read about 0.7, as did Ge₂Sb₂Te₅, the best-measured film, while one laboratory's films and two Te-rich glasses mostly read high. It followed the changes among bulk Ge–Ga–Se glasses, but among like tellurides it did worse than assuming none. Other temperatures are unchecked, and many such glasses soften or crystallise below 600 K.", "at_300_k_w_per_m_k": 0.143, "along_x_y_and_z_at_300_k_w_per_m_k": [0.141, 0.152, 0.135], "by_temperature_w_per_m_k": {"100 K": 0.134, "150 K": 0.139, "200 K": 0.141, "250 K": 0.142, "300 K": 0.143, "400 K": 0.143, "500 K": 0.144, "600 K": 0.144}}, "run_times": ["r²SCAN+rVV10 relaxation, perturbation theory and Allen–Feldman sums in our DFT code (98 atoms): 982 s on 16 vCPUs (AMD EPYC)."]}